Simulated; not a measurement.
{"formula": "HfNbSi2", "space_group": "Pmc2_1", "property": "relaxed structure and formation energy", "method": {"name": "r²SCAN", "program": "dft", "known_error": "On alloys and other crystals with few anions or none in our tests, it missed measured formation enthalpies by 0.05 eV per atom and volumes by 1.5% on average. Its competing phases and elements may have used any of our builds. Put on one zero, their energies agreed within 0.13 meV per atom in nine of ten, but about one magnetic run in fifty ended in another state."}, "notes": ["A learned potential took the relaxation's first steps, and DFT finished it. No distortion of lower symmetry was looked for, except any that an order of spins or orbitals brings, so the crystal may be unstable against one.", "The values with spin–orbit coupling rest on a further run, with no atom moved. All the others leave it out.", "The hull is built from a list of measured and predicted phases of these elements, in the same method. Most of those were relaxed by a learned potential and then loosely by DFT, which in a few left the potential's cell as it was.", "In our tests the cohesive energies of 22 transition metals missed by 0.4 eV per atom on average, and a compound carries its elements' errors in proportion.", "The states at the Fermi level are averaged over about 0.1 eV.", "A label such as Si1 counts that element's sites, in the structure's order.", "The formation energy is relative to hcp Hf, bcc Nb and diamond Si.", "Our list of phases has no other structure of this formula, so none was compared."], "structure": {"cell": {"a": 3.753, "b": 5.127, "c": 6.696}, "sites": [["Hf", "2a", 0, 0.1219, 0], ["Nb", "2b", 0.5, 0.3708, 0.351], ["Si", "2a", 0, 0.3895, 0.6318], ["Si", "2b", 0.5, 0.1167, 0.7188]], "relaxed_in": "r²SCAN", "before_relaxation": {"source": "a calculated one from the Alexandria database", "space_group": "Pmc2_1", "cell": {"a": 3.762, "b": 5.148, "c": 6.744}, "sites": [["Hf", "2a", 0, 0.122, 0], ["Nb", "2b", 0.5, 0.3697, 0.3509], ["Si", "2a", 0, 0.3903, 0.6317], ["Si", "2b", 0.5, 0.1154, 0.7187]]}}, "values": {"formation_energy_eV_per_atom": -0.72, "energy_above_hull_meV_per_atom": 80, "cohesive_energy_eV_per_atom": 6.25, "band_gap_eV": 0.0, "states_at_fermi_level_per_eV_per_atom": 0.42, "unenhanced_sommerfeld_coefficient_mJ_per_K2_per_mol_of_atoms": 0.98, "density_g_per_cm3": 8.44, "volume_Å3_per_atom": 16.11, "magnetic_order": "none", "formation_energy_with_spin_orbit_eV_per_atom": -0.721, "band_gap_with_spin_orbit_eV": 0.0, "states_at_fermi_level_with_spin_orbit_per_eV_per_atom": 0.42, "dimensions_of_bonding": 3, "is_polar": true, "nearest_neighbours_Å": {"Si–Si": 2.41, "Nb–Si": 2.65, "Hf–Si": 2.66}, "neighbours": {"Hf": "7 Si at 2.66 to 2.82 Å, 6 Nb (2 at 3.27, 2 at 3.30 and 2 at 3.36 Å) and 2 Hf at 3.57 Å", "Nb": "7 Si at 2.65 to 2.79 Å and 6 Hf (2 at 3.27, 2 at 3.30 and 2 at 3.36 Å)", "Si1": "2 Si at 2.41 Å (102° apart), 3 Hf (1 at 2.66, 1 at 2.77 and 1 at 2.82 Å) and 4 Nb (2 at 2.66 and 2 at 2.68 Å)", "Si2": "2 Si at 2.41 Å, 3 Nb (1 at 2.65, 1 at 2.77 and 1 at 2.79 Å) and 4 Hf (2 at 2.66 and 2 at 2.68 Å)"}, "shortest_distances_of_other_pairs_Å": {"Nb–Nb": 3.6}, "lowest_mixture_of_other_formulas": [{"formula": "Hf2Nb3Si4", "space_group": "P2_1/c", "share_of_atoms": 0.562, "formation_energy_eV_per_atom": -0.863, "structure_is_from": "Alexandria"}, {"formula": "HfSi", "space_group": "Pnma", "share_of_atoms": 0.25, "formation_energy_eV_per_atom": -0.857, "structure_is_from": "the Materials Project"}, {"formula": "NbSi2", "space_group": "P6_422", "share_of_atoms": 0.188, "formation_energy_eV_per_atom": -0.535, "structure_is_from": "the Materials Project"}], "energy_above_that_mixture_meV_per_atom": 80}, "notes_on_the_results": {"notes": ["No lower state came from starting with parallel or opposed spins."]}, "run_times": {"relaxation_and_ground_state": ["The learned potential PET-MAD, first guess at the structure, which DFT may not use (8 atoms): 13 s on 4 vCPUs (AMD EPYC).", "r²SCAN single point, 9 runs (8 atoms): from 13 s (240 k-points, light settings) to 41 s (240 k-points, spin-polarised, light settings) on 4 vCPUs (Intel Xeon), summing to 4.2 min.", "r²SCAN single point, 4 runs (16 atoms, spin-polarised, light settings): from 11 s to 22 s (both of those: 120 k-points) on 16 vCPUs, summing to 57 s.", "r²SCAN relaxation, 2 runs (8 atoms): 20 s (280 k-points, 6 steps) and 21 s (672 k-points, 4 steps) on 16 vCPUs (Intel Xeon).", "r²SCAN single point with band energies (8 atoms, 360 k-points, bands at 290 k-points): 8 s on 16 vCPUs (Intel Xeon).", "r²SCAN single point with density of states (8 atoms, 192 k-points, 1,536-point k-mesh for the density of states): 15 s on 16 vCPUs (Intel Xeon).", "r²SCAN+SOC single point with density of states (8 atoms, 192 k-points, 1,536-point k-mesh for the density of states): 38 s on 16 vCPUs (Intel Xeon).", "Together these used 60 vCPU-minutes."]}}